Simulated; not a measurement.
{"subject": "Segregation of F as an interstitial to the coincidence interface of RuAl(110) with O-terminated α-quartz SiO2(0001)", "series": ["Guests as interstitials at the coincidence interface of RuAl(110) with O-terminated α-quartz SiO2(0001), in which the guest changes", "F as an interstitial at the interfaces of RuAl (CsCl type), in which the other material or the faces that meet changes"], "method": "Plane-wave PAW r²SCAN, at a cutoff of 570 eV, with no spin–orbit coupling, zero-point energy or entropy. The periodic cell has 234 sites and one guest for every 1.26 nm² of the interface, 8.4 Å from its images. Its size is fixed, and its second interface, whose atoms are held, is 13.8 Å away across the RuAl. The learned potential PET-MAD proposed forms at the interface from 66 starts. r²SCAN relaxed 6 of those forms, mostly the likeliest to be lowest. The perfect crystal, in a cell of 128 sites, was searched likewise. Throughout, the perfect crystal included, the guest is an added atom. It may prefer another sort of site, which isn't compared here. A guest beside a vacancy wasn't tried, and a large one may lie lower there. Nor was it tried on the sites of the SiO2 or inside that, where it may lie lower. Relaxations ran to 0.015 eV/Å, looser than the program's default, on 3 k-points with a Gaussian smearing of 0.25 eV. Each energy is a single point on 19 k-points, at a smearing of 0.15 eV, with a search for lower electronic states, extrapolated to no smearing. In those the program solves a few k-points and interpolates to the rest, which isn't its default, and the search's trials take a coarser mesh. The other cells' meshes are about as dense. The other methods are such single points on r²SCAN's lowest structures, scaled to their own volume of RuAl: PBEsol (510 eV, lengths × 0.9975) and RPBE (510 eV, lengths × 1.0131). Neighbours are an element's atoms up to 1.25 times as far as its nearest. A segregation energy is a form's energy less that of the guest's lowest form in the perfect crystal, so a negative one means that the interface binds it. Whether the guest would dissolve or precipitate isn't tested.", "known_errors": "In our tests on 6 cases at interfaces, twice the area moved the lowest segregation energy by 0.04 eV on average (8% of the mean size, and at most 0.11 eV), and the change in the work of separation by 0.07 eV on average (8% of the mean size, and at most 0.18 eV). Harder searches on other potentials found a form over 0.05 eV lower, in the bulk or at the interface, in none of 20 random cases, and on the faces in 4 of 20. None of those tests had a compound wire or SiO2. An added guest in a conducting compound has many forms. ", "lab_check": "Too few measurements could be compared to pass or fail our segregation energies at interfaces. Against the only one, a loosely measured enthalpy at Al's interface with Al₂O₃, r²SCAN bound the guest too weakly, by 57% of the measured size.", "clean_interface": {"method": "r²SCAN", "surface_cells_of_wire_and_partner": [10, 6], "angle_between_their_shortest_lattice_vectors_deg": 0.0, "wire_strain_percent": 0, "partner_principal_strains_percent": [1.1, -1.0], "wire_thickness_A": 13.8, "partner_thickness_A": 10.7, "wire_atoms_in_a_full_layer": 20, "wire_atoms_added_at_the_interface": 12, "wires_outer_layers": [{"atoms": 12, "spacing_from_the_partners_first_layer_A": 1.12}], "pairs_across_the_interface": {"Al-O": {"shortest_A": 1.73, "within_2.24_A": {"pairs_per_nm2": 15.1, "mean_A": 1.89}}, "Al-Si": {"shortest_A": 2.64, "within_2.78_A": {"pairs_per_nm2": 0.8, "mean_A": 2.64}}, "Ru-O": {"shortest_A": 2.17, "within_2.54_A": {"pairs_per_nm2": 1.6, "mean_A": 2.18}}, "Ru-Si": {"shortest_A": 3.04, "within_3.08_A": {"pairs_per_nm2": 0.8, "mean_A": 3.04}}}, "work_of_separation_J_m2": 6.27, "parted_face": "The faces keep the interface's own arrangement or number of atoms, so they aren't both perfect.", "work_of_adhesion_against_a_perfect_face_J_m2": 5.44, "work_of_parting_one_layer_within_the_wire_J_m2": 3.55, "bonds_that_the_partners_bare_face_formed_A": {"O-O": [1.61, 1.61, 1.61, 1.61, 1.61, 1.62]}, "partner": "Every layer of it has distorted, by 0.17 to 1.03 Å.", "doubts": ["Some of these results are doubtful; see the notes after them."], "found_by": "learned potentials' searches over translations and the number of the wire's formula units, with the lowest forms relaxed in r²SCAN. The orientation and termination were chosen, and the interface was kept sharp.", "antisites": "The clean interface already has Ru on sites of the crystal's Al (2.4 to 2.6 Å from the plane). Sites here are named by their atoms in the clean cell. So a guest or vacancy in such an atom's place is really on the other sublattice, and its binding includes that antisite's removal, while the other element in its place restores the crystal's order.", "notes_on_the_results": {"doubts": ["It has an electronic state 0.10 eV a cell below the one in which it was relaxed."]}}, "doubts": ["Some of these results are doubtful; see the notes after them."], "in_the_perfect_crystal": [{"form": "interstitial", "r²SCAN": {"nearest_site_of_the_clean_cell_A": 1.64, "guest_to_neighbours_A": {"Al": [1.89, 1.89], "Ru": [2.11, 2.12]}, "guest_Voronoi_volume_A3": 10.1, "largest_move_of_the_host_A": 0.47, "guest_Bader_charge_e": -0.96}}], "at_the_interface": [{"form": "interstitial, on the plane", "such_places_per_nm2": 0.79, "r²SCAN": {"nearest_site_of_the_clean_cell_A": 1.82, "guest_to_neighbours_A": {"Al": [1.77, 2.06]}, "guest_Voronoi_volume_A3": 14.5, "largest_move_of_the_host_A": 0.62, "guest_Bader_charge_e": -0.93, "segregation_energy_eV": -5.14}}, {"form": "interstitial, on the plane", "such_places_per_nm2": 0.79, "r²SCAN": {"nearest_site_of_the_clean_cell_A": 1.46, "guest_to_neighbours_A": {"Al": [1.77, 1.91]}, "guest_Voronoi_volume_A3": 14.4, "largest_move_of_the_host_A": 0.76, "guest_Bader_charge_e": -0.94, "segregation_energy_eV": -5.08}}, {"form": "interstitial, 0.4 Å from the plane, towards the SiO2", "such_places_per_nm2": 0.79, "r²SCAN": {"nearest_site_of_the_clean_cell_A": 1.75, "guest_to_neighbours_A": {"Al": [1.9, 1.97], "Ru": [2.35], "O": [2.59, 2.63, 2.77, 2.79, 2.81, 3.04]}, "guest_Voronoi_volume_A3": 13.7, "largest_move_of_the_host_A": 0.67, "guest_Bader_charge_e": -0.93, "segregation_energy_eV": -4.95}}, {"form": "interstitial, 0.3 Å from the plane, towards the SiO2", "such_places_per_nm2": 0.79, "r²SCAN": {"nearest_site_of_the_clean_cell_A": 1.5, "guest_to_neighbours_A": {"Al": [1.74, 1.97]}, "guest_Voronoi_volume_A3": 13.9, "largest_move_of_the_host_A": 1.16, "guest_Bader_charge_e": -0.95, "segregation_energy_eV": -4.88}}, {"form": "interstitial, 0.3 Å from the plane, towards the SiO2", "such_places_per_nm2": 0.79, "r²SCAN": {"nearest_site_of_the_clean_cell_A": 1.73, "guest_to_neighbours_A": {"Al": [1.78], "Ru": [2.3]}, "guest_Voronoi_volume_A3": 13.1, "largest_move_of_the_host_A": 0.63, "guest_Bader_charge_e": -0.91, "segregation_energy_eV": -4.86}}, {"form": "interstitial, 0.8 Å from the plane, towards the SiO2", "such_places_per_nm2": 0.79, "r²SCAN": {"nearest_site_of_the_clean_cell_A": 1.58, "guest_to_neighbours_A": {"Al": [1.74], "Ru": [2.17]}, "guest_Voronoi_volume_A3": 15.2, "largest_move_of_the_host_A": 0.68, "guest_Bader_charge_e": -0.87, "segregation_energy_eV": -4.73}}], "lowest_form": {"segregation_energy_eV": {"r²SCAN": -5.14, "PBEsol": -5.09, "RPBE": -4.94}, "agreement": "The methods agree on the sign. In r²SCAN, PBEsol and RPBE the interface binds the guest. They span 0.20 eV, or 4% of the largest."}, "cohesion": {"method": "The cell is parted between its two materials by 13 Å of vacuum, with a dipole correction, and relaxed. The change in the work of separation is the guest's energy on the faces less that in its lowest form at the interface (Rice and Wang's measure), so a positive one strengthens it and a negative one embrittles it. This is ideal brittle parting, with no plasticity, and it matters only as far as the guest gathers there. r²SCAN relaxed 3 of the potential's forms on the faces. The two materials stay joined at the cell's second interface.", "lab_check": "This sort missed its lab check, of the sign of a guest's effect on adhesion. With the guest in the lowest form that counted on either face, r²SCAN (in some cases r²SCAN+rVV10) had the right sign in 12 of 13 cases where it lowers a measured adhesion, and in 6 of 11 where it raises one (3 of 11 before we found values on oxides' faces unsound, and stopped counting them). With the guest kept on the wire's face those were 9 of 13 and 9 of 11. Most of the measurements are loose, and a bare face can be far more reactive than a real one.", "doubts": ["The bare oxygen-rich face is far more reactive than a real one, and the lowest way of pairing its oxygens wasn't searched for.", "Some of these results are doubtful; see the notes after them."], "with_the_guest_on_the_face_of_the_wire": {"form": "added, 0.9 Å beyond the outermost plane of the face of RuAl", "r²SCAN": {"guest_to_neighbours_A": {"Al": [1.87, 1.87]}, "largest_move_of_the_host_A": 0.18, "guest_Bader_charge_e": -0.99, "change_in_work_function_eV": -0.16, "segregation_energy_eV": -6.2}, "change_in_work_of_separation_eV_per_guest": {"r²SCAN": -1.05, "PBEsol": -1.05, "RPBE": -1.16}, "at_this_coverage": {"r²SCAN": {"J_m2": -0.13, "percent_of_the_clean_work": -2.1}}, "agreement": "The methods agree on the sign. In r²SCAN, PBEsol and RPBE it lowers the work of this parting, which may not be the easiest. They span 0.11 eV, or 9% of the largest.", "on_another_form": "In RPBE the change is that of another of r²SCAN's forms there, which lies lower in that method."}, "with_the_guest_on_the_face_of_the_other_material": "No value is given. That parting may be the easier one.", "notes_on_the_results": {"doubts": ["In r²SCAN and RPBE, on the faces, the cell without the guest is magnetic, which may be an artefact.", "The clean RuAl parts more easily within itself, so this isn't where the joint would break, and its own atoms may also gain by staying on the other face.", "So its faces are metastable, and the value of a guest that disturbs them is unsure by up to about 1.3 eV."]}}, "structure": {"about": "The lowest form at the interface, relaxed in r²SCAN, in Å, from the guest outwards. The interface is normal to z.", "cell": [[0.0, 8.436, 0.0], [-14.914, 0.0, 0.0], [-0.48, -0.466, 24.499]], "atoms": "F 0.00 0.00 0.00; Al 1.25 1.16 -0.46; Al -1.98 0.19 -0.51; O -2.00 1.41 0.75; O -2.14 -1.45 0.36; O 1.13 -0.92 2.22; O 0.40 2.61 0.34; Ru -0.50 0.43 -2.67; Si -0.82 2.23 1.44; O 2.71 0.95 0.72; O -0.07 1.41 2.62; Si 1.92 -2.18 1.59; Al 0.92 -1.77 -2.65; Si 0.59 0.13 3.31; O 0.90 -3.17 0.89; Ru 2.29 0.38 -2.61; Al 3.53 -0.30 -0.52; O 3.15 -1.83 0.51; Al -2.03 -1.60 -2.86; Al -2.25 -3.11 -0.68; Al 0.85 2.60 -2.80; Si -3.13 -1.98 1.56; Al -2.07 2.51 -2.62; Al 0.72 -4.14 -0.54; Ru -3.52 0.46 -2.54; O -0.51 -0.51 4.31; O -1.45 3.58 2.07; Si 3.57 2.08 1.59; O -2.30 -2.52 2.83; Ru -0.69 -3.75 -2.51; O 1.85 0.61 4.20; O 2.65 2.87 2.66; O -4.19 -0.89 2.07; O 2.68 -2.89 2.82; Al 0.89 0.41 -4.83; O -3.68 -3.25 0.68; Ru 3.98 -1.75 -2.62; Ru -0.53 -1.71 -4.80; O -3.03 0.30 4.14; Ru 2.39 -3.82 -2.50; Al 3.66 2.48 -2.66; Al -2.06 0.40 -4.77; Al -5.03 1.14 -0.72; O 4.05 3.24 0.56; Al 3.99 -3.54 -0.34; Ru -0.65 2.52 -4.78; Si -1.87 -0.23 5.13; Si -1.77 -3.96 3.37; O 4.75 1.31 2.41; Si -4.40 0.15 3.32; Ru 2.43 -1.71 -4.73; O -0.39 -3.74 4.17; O -4.85 2.86 0.37; Al -4.85 -1.64 -2.59; O -4.79 1.61 2.74; Ru -3.55 -3.81 -2.70; Ru 5.33 0.43 -2.43; Ru 5.39 2.23 -0.82; Ru 2.38 2.50 -4.77; O 5.25 -1.28 2.51; Si 2.87 0.05 5.30; Al 3.87 0.42 -4.73; Al 0.89 -3.82 -4.72; Ru -3.59 -1.70 -4.78; Si 5.27 0.10 3.36; Si 2.99 -4.27 3.56; Al -4.89 -3.99 -0.54; O 4.32 -0.13 4.64; Si -5.73 2.21 1.58; Ru -5.14 2.60 -2.73; O -6.30 0.99 0.67; O 0.09 2.73 5.84; Ru -3.57 2.50 -4.75; O -2.30 -1.62 5.81; Al -2.06 -3.79 -4.81; O -2.91 3.84 4.33; O 2.33 -1.35 5.90; O 5.64 -3.20 0.69; O -1.66 0.86 6.31; O 2.11 4.05 4.90; Si 0.57 -4.26 5.36; Si 6.35 -2.10 1.67; Ru -6.58 -2.01 -0.81; Al -5.04 0.37 -4.74; Ru -0.60 0.39 -6.90; O -5.61 -0.36 4.25; Ru -6.55 0.32 -2.61; Ru 5.28 -3.94 -2.60; Al 7.13 0.40 -0.34; Al 0.91 -1.71 -6.90; O 2.97 1.13 6.49; Al 3.84 -3.87 -4.76; Ru 6.58 -1.72 -2.53; O 7.14 -1.04 0.75; Ru 2.41 0.39 -6.87; Si -0.85 2.08 6.97; O 0.53 -3.19 6.57; Ru 5.34 -1.74 -4.73; Al 0.87 2.50 -6.85; O 4.56 -4.23 3.95; Al -2.08 -1.71 -6.86; Si 1.48 -2.01 7.10; Ru 5.45 2.48 -4.58; Al -2.08 2.50 -6.92; Ru -3.58 0.39 -6.86; O -5.44 -3.93 3.94; Si -4.34 4.04 5.06; O 6.78 0.38 3.89; Al 6.78 -3.91 -0.64; O 0.53 -0.91 7.79; O -6.86 3.16 2.20; Ru -0.58 -3.82 -6.88; Al -5.04 -3.79 -4.82; Ru -6.48 -3.73 -2.67; O -4.79 2.67 5.80; Si -3.33 -2.17 6.92; Ru 7.21 2.53 -2.48; Al 3.86 -1.73 -6.89; O -4.28 -3.24 6.19; Ru 2.38 -3.83 -6.85; Ru -6.63 -1.72 -4.61; Al 3.93 2.50 -6.82; Al 6.84 0.37 -4.72; O 5.07 2.73 6.03; O 7.38 -2.81 2.71; O 0.08 1.60 8.21; O -1.84 3.20 7.55; Si 4.00 2.20 7.13; Ru -6.54 2.48 -4.76; Si 5.55 4.02 5.20; Si -7.02 -0.06 4.99; Ru -3.56 -3.82 -6.89; O -4.20 -0.97 7.53; Ru 5.38 0.35 -6.81; Al -5.10 -1.72 -6.87; Si -6.94 -4.15 3.38; O 5.53 -3.12 6.16; Al -5.02 2.50 -6.88; Si 0.41 0.21 8.93; O 2.50 -2.55 8.22; O -2.51 -2.82 8.14; O 3.11 3.41 7.71; Al 0.91 0.38 -8.99; Ru -0.61 -1.72 -8.97; Al 6.85 -3.84 -4.73; O 7.03 3.78 4.59; Al -2.12 0.39 -8.98; O -6.88 1.15 6.06; Si -5.88 2.12 6.87; Ru -0.59 2.49 -8.98; O 5.63 -0.83 7.51; Ru 2.40 -1.73 -8.98; Ru -6.56 0.40 -6.82; Ru 5.38 -3.82 -6.82; O -7.43 -1.42 5.76; Ru 2.39 2.49 -8.91; Si 6.50 -2.04 6.89; O -5.21 1.30 8.08; O 4.79 1.52 8.33; Al 3.92 0.38 -8.96; Al 0.90 -3.83 -8.97; Ru -3.57 -1.73 -8.97; Si -4.50 0.03 8.77; Al 6.91 -1.72 -6.86; Si -1.98 -4.19 8.78; Al 6.82 2.49 -6.87; Ru -3.59 2.51 -9.00; Al -2.06 -3.84 -9.02; O -0.74 -0.19 10.04; O 1.70 0.27 9.94; Si 2.99 -3.93 8.87; O -3.24 0.58 9.62; Ru -6.56 -3.85 -6.83; Si 5.37 0.09 8.81; Al -5.04 0.37 -8.99; O -0.65 -3.84 9.63; Al 3.89 -3.83 -8.97; O -6.65 3.37 7.54; Ru 5.41 -1.73 -8.97; O 4.27 -0.64 9.76; Ru 5.38 2.49 -8.94; O -3.05 3.65 9.85; Al -5.10 -3.82 -8.98; Ru -0.64 0.41 -11.10; O 1.93 -4.41 10.06; Al 0.83 -1.68 -11.01; Ru -6.57 -1.72 -8.97; Al 6.85 0.39 -8.97; Al 0.96 2.47 -10.99; O -5.41 -0.75 9.91; Ru -6.53 2.48 -8.94; O 4.29 -3.79 9.80; Ru 2.46 0.35 -11.08; Al -2.47 -0.19 11.10; Al -2.06 -1.74 -11.08; O -7.61 -2.76 8.09; Al -2.15 2.51 -11.04; Al 0.46 -0.13 11.53; Al 3.22 -0.10 11.12; Ru -0.99 -2.22 11.33; Ru -1.04 1.99 11.52; Ru -3.55 0.36 -11.18; Ru 1.90 2.03 11.43; O 6.67 0.37 9.72; Ru -0.54 -3.88 -11.17; Al 3.96 -1.73 -11.02; Al 3.79 2.54 -10.96; Al 0.34 -4.38 11.06; Ru 1.88 -2.31 11.52; Al 6.88 -3.84 -8.96; O -5.83 -3.69 9.79; Si -7.04 -4.11 8.78; Ru 2.35 -3.78 -11.14; Ru -3.85 2.00 11.23; Al -5.08 -1.72 -11.02; Ru -3.61 -3.83 -11.10; Ru -4.14 -2.11 11.39; O 6.83 3.55 9.76; Ru 5.36 0.46 -11.23; Ru 4.76 -2.18 11.30; Al -5.07 2.49 -11.12; Al -2.64 -4.15 11.48; Al 3.48 4.00 11.40; Ru 4.89 1.88 11.60; Al -5.60 0.20 11.44; Ru -6.57 0.37 -11.10; Ru 5.39 -3.86 -11.10; Al 6.52 -0.37 11.36; Al 6.87 -1.74 -11.12; Al -5.53 3.87 11.36; Al 6.97 2.52 -10.97; Ru -6.78 -2.25 11.28; Ru -6.55 -3.83 -11.14; Ru -7.34 2.02 11.22; Al 6.36 -4.13 11.35"}, "notes_on_the_results": {"doubts": ["In r²SCAN, at the interface, the final single point has forces of up to 0.25 eV/Å, so the form may lie somewhat lower.", "In r²SCAN and RPBE, at the interface, the cell without the guest is magnetic, which may be an artefact."]}, "run_times": ["relaxations with the learned potential PET-MAD, which propose the guest's sites, 4 runs (128 to 234 atoms): 161 to 2,009 s each on 16 vCPUs (AMD EPYC).", "r²SCAN relaxation, 9 runs (128 to 129 atoms): 159 to 689 s each on 8 vCPUs (AMD EPYC).", "r²SCAN single point, with a search for lower electronic states, in the DFT code, 5 runs (128 to 235 atoms): 35 to 157 s each on one H100.", "r²SCAN single point, with a search for lower electronic states, in the DFT code (129 atoms): 74 s on one H200.", "PBEsol stresses of the perfect crystal, for its lattice, in the DFT code (2 atoms): 5 s on 16 vCPUs (AMD EPYC).", "PBEsol single point, with a search for lower electronic states, in the DFT code, 2 runs (128 to 129 atoms): 20 to 36 s each on one H200.", "RPBE stresses of the perfect crystal, for its lattice, in the DFT code (2 atoms): 5 s on 16 vCPUs (AMD EPYC).", "RPBE single point, with a search for lower electronic states, in the DFT code, 7 runs (128 to 235 atoms): 22 to 75 s each on one H100.", "r²SCAN relaxation, 13 runs (234 to 235 atoms): 258 to 905 s each on 16 vCPUs (AMD EPYC, AMD EPYC 9755, Intel Xeon, Intel Xeon 6975P-C).", "r²SCAN single point, with a search for lower electronic states, in the DFT code, 7 runs (234 to 235 atoms): 1,683 to 4,210 s each on 32 vCPUs (AMD EPYC, Intel Xeon).", "PBEsol single point, with a search for lower electronic states, in the DFT code, 5 runs (234 to 235 atoms): 40 to 55 s each on one H100.", "r²SCAN relaxation, 6 runs (234 to 235 atoms): 69 to 83 s each on one H100."]}